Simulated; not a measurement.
{"formula": "UV2Se6", "space_group": "C2/m", "property": "band gap", "method": {"name": "HSE06, without phonons or spin–orbit coupling", "program": "The DFT code, with its own PAW data", "known_error": "We have no test on such magnets, and in our tests on four magnetic dioxides of actinides HSE06 missed the measured gap by 0.3 eV on average."}, "notes": ["HSE06 can open a false gap in a magnetic chalcogenide, pnictide or intermetallic compound of V, Cr, Fe, Co or Ni that is really a metal, or make a real gap far too wide: in one of our tests three times the measured one.", "HSE06 with spin–orbit coupling isn't set up here for magnets.", "Spin–orbit coupling, which is left out, splits a partly filled f shell, and may change this gap markedly.", "The remaining notes are on the crystal's structure and ground state.", "A partly filled 5f shell has several states in r²SCAN, and a calculation can end in one that is up to 0.1 eV per atom above the lowest, with another gap and another ranking of the magnetic orders.", "The ground state's moments on uranium are the spins alone, without the orbital moments that spin–orbit coupling brings. The real moments on uranium, and their order, may be quite different, or they may vanish.", "r²SCAN puts the filled 5f levels of uranium too high and the empty ones too low, which can close a gap, and then makes its magnetic order unreliable.", "Without a U, r²SCAN+rVV10 can turn an insulating sulfide or selenide with moments into a metal, as r²SCAN did GaV₄S₈ in our tests, though most such metals had no gap in HSE06 either.", "r²SCAN+rVV10 can give a metal moments that are too large, or that the real one lacks, and can choose the wrong order."], "caution": "The crystal's structure or ground state is in some doubt; see the notes after the results.", "values": {"band_gap_eV": 0.88, "gap_type": "between opposite spins", "least_direct_gap_eV": null, "band_gap_with_spin_orbit_eV": null}, "structure": {"cell": {"a": 15.911, "b": 3.78, "c": 7.614, "beta": 106.12}, "sites": [["U", "2a", 0, 0, 0], ["V", "4i", 0.3211, 0, 0.6448], ["Se", "4i", 0.1778, 0, 0.1196], ["Se", "4i", 0.1648, 0, 0.5692], ["Se", "4i", 0.4945, 0, 0.7343]], "relaxed_in": "r²SCAN+rVV10", "starting_structure": "a calculated one from the Alexandria database"}, "ground_state": {"method": "r²SCAN+rVV10", "program": "dft", "energy_above_hull_meV_per_atom": 88, "band_gap_eV": 0.0, "band_gap_with_spin_orbit_eV": 0.0, "magnetic_order": "ferromagnetic", "kind_of_order_is_decided_in_this_method": false}, "notes_on_the_results": {"notes": ["The valence top is in the minority spin, and the conduction bottom in the other.", "By itself the majority spin has a gap of 0.95 eV, and the minority spin one of 1.61.", "The band edges were sought over the whole zone, but the least direct gap wasn't.", "HSE06's state is the lowest that the DFT code found in a search among other orbitals, spin states and valences, in the ground state's cell and magnetic order.", "It lies 30 meV per atom below the state that HSE06 reaches without a search, which has no gap.", "Its electrons have less symmetry than the structure, which wasn't relaxed in that state.", "A distortion would probably widen the gap.", "The search can miss a lower state, and doesn't try orders of the charges or orbitals that need a larger cell.", "The gap is from a k-mesh of 80 points, and changes by under 1% on one of 286.", "The structure was relaxed as a metal's, since r²SCAN+rVV10 leaves it no gap.", "The remaining notes are on the crystal's structure and ground state.", "The magnetic order is undecided, since the lowest states are too close to rank with confidence."]}, "run_times": {"this_property": ["HSE06 single point (9 atoms, 80 k-points, spin-polarised): 86 s on 16 vCPUs (Intel Xeon).", "HSE06 search for a lower state of the electrons (9 atoms, 80 k-points, spin-polarised): 30 min on 16 vCPUs (Intel Xeon).", "HSE06 single point with a search for the band edges (9 atoms, 80 k-points, spin-polarised): 82 s on 16 vCPUs (Intel Xeon).", "HSE06 single point with a search for the band edges, on a denser k-mesh (9 atoms, 286 k-points, spin-polarised): 3.1 min on 16 vCPUs (Intel Xeon).", "Together these used 9.5 vCPU-hours."]}}